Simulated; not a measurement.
{"formula": "BaBi2Nb2O9", "space_group": "I4/mmm", "property": "point defect", "of": {"defect": "Bi vacancy"}, "method": {"name": "r²SCAN supercell at one k-point, searched from several starting structures in PBEsol, corrected for its size, and set against HSE06's band edges", "program": "VASP 6.6.1, with our DFT code for the band edges and the permittivity, and pydefect 0.10.1 for the correction", "known_error": "This sort of defect wasn't checked systematically, but donors' levels deeper than 0.1 eV were 0.4 eV from measured ones on average, and anion vacancies' 0.6 eV; formation energies were 0.5 eV off for Schottky and Frenkel pairs, nearly all in halides, and a like calculation of neutral oxygen vacancies was 0.8 eV off."}, "notes": ["Charges from +1 to −3 were calculated, in a supercell of 126 atoms whose images lie 11.8 Å apart. There, at one mean-value k-point, away from Γ, VASP relaxed 28 defect structures with PBEsol, and then, with r²SCAN, the best at each charge that the defect held. A relaxation stops, often at its first step in the second functional, once it is predicted to gain under 4 meV more in the first or 8 meV in the second, and that gain is counted. One that runs out of steps may have up to 50 meV left. The size correction (after Kumagai and Oba) uses a static permittivity taken as 113 to over 200 by axis. In our DFT code's perturbation theory with r²SCAN a polar vibration is imaginary, at 79i cm⁻¹, so the crystal has no static permittivity of its own, and that vibration is taken as real and very soft.", "At a charge of −1 or above, the vacancy's holes can bond the anions around it in many ways. So further starting structures brought those anions together, or moved one towards the empty site. The most promising new structures, if any, were also relaxed in r²SCAN, and count where it finds them clearly lower. A still lower one isn't ruled out.", "Each charge's spin was chosen at a k-point that splits degenerate levels, and in PBEsol unless another came close there, so a higher one may be the true one. Only the nearest neighbours are listed, so longer bonds may be left out.", "The remaining notes are on the crystal's structure and ground state.", "The gap in r²SCAN is typically 20 to 30% too narrow, by our tests."], "caution": "Some of these results are doubtful; see the notes after them.", "structure": {"cell": {"a": 3.943, "c": 24.663}, "sites": [["Ba", "2a", 0, 0, 0], ["Bi", "4e", 0, 0, 0.2012], ["Nb", "4e", 0, 0, 0.4105], ["O", "2b", 0, 0, 0.5], ["O", "4d", 0, 0.5, 0.25], ["O", "4e", 0, 0, 0.3351], ["O", "8g", 0, 0.5, 0.0822]], "relaxed_in": "r²SCAN", "starting_structure": "a calculated one from the Open Quantum Materials Database"}, "values": {"stable_charges": null, "transition_levels": null, "formation_energy_with_fermi_level_at_valence_band_top_eV": null, "formation_energy_with_fermi_level_in_mid_gap_eV": null}, "ground_state": {"method": "r²SCAN", "program": "our DFT code", "energy_above_hull_meV_per_atom": 21, "magnetic_order": "none"}, "notes_on_the_results": {"notes": ["By its imaginary polar vibration the perfect crystal would distort at 0 K, and these numbers are for the undistorted form.", "The band edges are HSE06's, by our DFT code, 2.8 eV apart. Aligned by the mean electrostatic potential, HSE06's valence-band top lies 0.72 eV below r²SCAN's, and its conduction-band bottom 0.30 eV above r²SCAN's, whose gap is 1.82 eV with the supercell's settings. These values leave out spin–orbit coupling, which hardly changes the ground state's gap. Unless it is said below, a deep level stays put while those edges move, so its depth changes by that edge's shift.", "The defect's levels aren't settled, since the perfect crystal itself gains by the distortion that the defect sets off.", "What follows is what came out all the same, and none of it is settled. Started from the distortion around one of the defect's states, the perfect supercell falls by 1.29 eV in PBEsol, and each state's energy may hold a gain of that kind. As the Fermi level rises through the gap, the defect's charge goes from +1 to −3. (+1/−3) lies 1.10 eV above the valence-band top and 1.74 eV below the conduction-band bottom. It takes more than one electron at once (negative U), and there the charge 0 lies 0.51 eV higher, −1 lies 0.94 eV higher and −2 lies 0.95 eV higher with its hole self-trapped (and its self-interaction taken out).", "At a charge of −3, its 4 nearest O (at first 2.31 Å away) move about 0.1 Å outwards. At a charge of +1, with two unpaired electrons and 96% of the atoms' spin on two O, one O atom nearby moves 1.1 Å towards the site, and then has 1 O at 1.23 Å, while one other O atom moves 1.0 Å towards the site.", "Formation energy, not settled: 1.75 eV with the Fermi level in mid-gap (1.61 eV at the valence-band top and −2.50 eV at the conduction-band bottom), under the conditions of growth that favour the defect most, with a chemical potential, counted from the element at 0 K, of −1.61 eV for Bi, in equilibrium with O₂ gas at 1000 K and 1 bar, solid BaNb₂O₆ from the Materials Project, solid Ba₅Nb₄O₁₅ from the Materials Project and solid Bi₄Nb₂O₁₁ (structure by analogy). Under the conditions that favour it least, it costs 1.61 eV more. Where the energy is below zero, the defect would form until it had moved the Fermi level. These energies put the crystal 20 meV per atom above its competing phases of other formulas, which is within the functional's error, so it is taken as level with them, which narrows the chemical potentials' range or fixes them.", "These further numbers aren't settled. The distortion that traps the hole costs 1.28 eV, so that its light would peak at 1.40 eV.", "The remaining notes are on the crystal's structure and ground state.", "The crystal lies 21 meV per atom above another structure of this formula, one from the Materials Project in space group Cmc2_1."]}, "run_times": {"this_property": ["Our DFT code, r²SCAN single point (14 atoms, 200 k-points): 17 s on 4 vCPUs (AMD EPYC).", "Our DFT code, HSE06 single point with band energies (14 atoms, 49 k-points, bands at 2 k-points): 41 s on 16 vCPUs (AMD EPYC).", "Our DFT code, r²SCAN single point with band energies (14 atoms, 144 k-points, bands at 4 k-points): 14 s on 4 vCPUs (AMD EPYC).", "Our DFT code, r²SCAN DFPT Γ-point phonons, permittivity and Born charges with their ground state (14 atoms, 100 k-points, further k-points of its own for the field's response): 42 s on 16 vCPUs (AMD EPYC).", "pydefect, finite-size charge corrections, 40 runs: 2 to 13 s each on 4 vCPUs, summing to 2.6 min.", "Its runs, timed or not, include those on the perfect crystal, and any on an element, but not those behind its hull of competing phases."]}}